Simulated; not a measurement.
{"formula": "BaV8O21", "space_group": "P-1", "property": "point defect", "of": {"defect": "Gd on Ba's site"}, "method": {"name": "r²SCAN supercell at one k-point, searched from several starting structures in PBEsol, relaxed in VASP, given its energies by single points in our DFT code, corrected for its size, and set against HSE06's band edges, with the 4f electrons of Gd held in the core, as many as Gd³⁺ has, but only in VASP", "program": "VASP 6.6.1 for the supercells' structures, with our DFT code for their energies, our DFT code for the band edges and the permittivity, and pydefect 0.10.1 for the correction", "known_error": "This sort of defect wasn't checked systematically, but donors' levels deeper than 0.1 eV were 0.4 eV from measured ones on average, and anion vacancies' 0.6 eV; any level at which the 4f shell of Gd gains or loses an electron is missing, and so is any charge that needs one; formation energies were 0.5 eV off for Schottky and Frenkel pairs, nearly all in halides, and a like calculation of neutral oxygen vacancies was 0.8 eV off. All those tests but the oxygen vacancies' had VASP's energies for the supercells, and not our DFT code's. The cells weren't relaxed again in our DFT code, which would usually change the energies only slightly."}, "notes": ["Charges from +1 to −1 were calculated, in a supercell of 120 atoms whose images lie 9.2 Å apart. There, at one mean-value k-point, away from Γ, VASP relaxed twelve defect structures with PBEsol, and then, with r²SCAN, the best at each charge that the defect held. A relaxation stops, often at its first step in the second functional, once it is predicted to gain under 4 meV more in the first or 8 meV in the second, and that gain is counted. One that runs out of steps may have up to 50 meV left. The size correction (after Kumagai and Oba) uses a static permittivity of 13 to 31 by axis.", "But for a few atoms, the crystal's cell is nearly 2 copies of a smaller one. The smaller cell's bands and phonon branches are folded into this one's zone, so a gap may be direct, or a state or mode lie at Γ, only by that folding.", "The remaining notes are on the crystal's structure and ground state.", "The gap in r²SCAN is typically 20 to 30% too narrow, by our tests."], "values": {"host_band_gap_eV": 2.41, "stable_charges": [1, 0], "further_charges_may_be_stable": true, "transition_levels": [{"charges": "+1/0", "above_valence_band_eV": 2.37, "below_conduction_band_eV": 0.05, "kind": "shallow donor"}], "formation_energy_with_fermi_level_at_valence_band_top_eV": {"+1": -0.11, "0": 2.26}, "formation_energy_with_fermi_level_in_mid_gap_eV": 1.1, "growth_for_these_energies": {"favours_the_defect": "most", "chemical_potentials_from_elements_at_0_K_eV": {"Gd": -9.06, "Ba": -7.06}, "in_equilibrium_with": ["the phases into which the crystal would decompose, in its place", "solid BaV₂O₆ from the Materials Project", "solid BaV₃O₈ from the Materials Project", "solid GdVO₄ from the Materials Project"]}}, "structure": {"cell": {"a": 7.108, "b": 7.745, "c": 14.863, "alpha": 89.04, "beta": 89.86, "gamma": 76.87}, "sites": [["Ba", "2i", 0.2364, 0.053, 0.689], ["V", "2i", 0.0445, 0.8197, 0.9249], ["V", "2i", 0.083, 0.6637, 0.5214], ["V", "2i", 0.0712, 0.6195, 0.7293], ["V", "2i", 0.1568, 0.3772, 0.9275], ["V", "2i", 0.3426, 0.625, 0.0725], ["V", "2i", 0.4306, 0.3813, 0.269], ["V", "2i", 0.4117, 0.3397, 0.4762], ["V", "2i", 0.4553, 0.1803, 0.0753], ["O", "1a", 0, 0, 0], ["O", "1d", 0.5, 0, 0], ["O", "2i", 0.0249, 0.9098, 0.8264], ["O", "2i", 0.0319, 0.8154, 0.4455], ["O", "2i", 0.0639, 0.7698, 0.6242], ["O", "2i", 0.0959, 0.6111, 0.0335], ["O", "2i", 0.1071, 0.5716, 0.8587], ["O", "2i", 0.1423, 0.4236, 0.4667], ["O", "2i", 0.1325, 0.4251, 0.6878], ["O", "2i", 0.1727, 0.3335, 0.2611], ["O", "2i", 0.1913, 0.2344, 0.0492], ["O", "2i", 0.1931, 0.2236, 0.8555], ["O", "2i", 0.303, 0.7777, 0.1427], ["O", "2i", 0.3086, 0.765, 0.9514], ["O", "2i", 0.321, 0.6861, 0.7428], ["O", "2i", 0.3526, 0.5862, 0.523], ["O", "2i", 0.3907, 0.5706, 0.3123], ["O", "2i", 0.3927, 0.4274, 0.1408], ["O", "2i", 0.4026, 0.3872, 0.9652], ["O", "2i", 0.4324, 0.191, 0.5536], ["O", "2i", 0.4489, 0.2289, 0.3752], ["O", "2i", 0.4837, 0.0892, 0.1734]], "relaxed_in": "r²SCAN", "starting_structure": "a calculated one from the Materials Project"}, "ground_state": {"method": "r²SCAN", "program": "our DFT code", "energy_above_hull_meV_per_atom": 9, "magnetic_order": "none"}, "notes_on_the_results": {"notes": ["Aligned by the mean electrostatic potential, HSE06's valence-band top lies 0.59 eV below r²SCAN's, and its conduction-band bottom 0.46 eV above r²SCAN's, whose gap is 1.37 eV with the supercell's settings. Unless it is said below, a deep level stays put while those edges move, so its depth changes by that edge's shift.", "The formation energies and levels are from single points in our DFT code with r²SCAN, at the same k-point, on the structures that VASP relaxed: the perfect cell's and the defect's at a charge of +1. The elements' energies are our DFT code's too, as the chemical potentials are. The structures, the spins, the orbitals that decide which states count and the band masses are VASP's. So are r²SCAN's own gap and band edges above, and the energy by which the perfect crystal traps a carrier, which therefore compares only roughly with the energies here. In our DFT code, Gd's seven 4f electrons are in the valence, with their spins parallel to any others.", "The level (+1/0) is shallow: no deeper state of its electron was found by a search that began in PBEsol, and a hydrogen-like model with a calculated band mass of 1.5 free-electron masses binds it by roughly 0.046 eV.", "At a charge of +1, it has 7 O at 2.26 to 2.96 Å, where Ba had 9 O at 2.78 to 2.92 Å (of which 2 O are now 2.99 to 3.33 Å away), and lies 0.6 Å off the site.", "These energies put the crystal 9 meV per atom above its competing phases of other formulas, which is within the functional's error, so it is taken as level with them, which narrows the chemical potentials' range or fixes them.", "In VASP the 4f electrons of Gd are held in the core, so any band edge, level or trapping that they would bring is left out. At a charge of −1 the extra electrons spread widely from each of the search's usual starting structures that settled in PBEsol, whose conduction band lies too low. So four distorted starting structures were relaxed again at a k-point where that band lies 0.27 eV higher. None gave a settled structure with those electrons localised in the gap. A DX centre isn't ruled out.", "O₂ is taken as no richer than at 1000 K and 1 bar, and all else is at 0 K. With the Fermi level less than 0.11 eV above the valence-band top its energy is below zero, so it would form until it had pushed the Fermi level back.", "By this method, one electron traps itself in the perfect crystal by perhaps 0.18 eV, which is more than a shallow level here binds it. So it may trap itself beside the defect too, and that level be deeper. Only the nearest neighbours are listed, so longer bonds may be left out. In such a compound of V, HSE06's gap may be too wide as well as too narrow, and the levels' depths err with it. The edges' error also passes into the formation energies of charged states, and of those with a shallow or localised carrier."]}, "run_times": {"this_property": ["Our DFT code, r²SCAN single point (60 atoms, 18 k-points): 47 s on 4 vCPUs (Intel Xeon 6975P-C).", "Our DFT code, HSE06 single point (60 atoms, 12 k-points): 5.7 min on 32 vCPUs (Intel Xeon).", "Our DFT code, r²SCAN single point with band energies (60 atoms, 24 k-points, bands at 4 k-points): 18 s on 16 vCPUs (AMD EPYC).", "Our DFT code, r²SCAN DFPT Γ-point phonons, permittivity and Born charges with their ground state (60 atoms, 32 k-points, further k-points of its own for the field's response): 32 min on 16 vCPUs (AMD EPYC).", "pydefect, finite-size charge corrections, 9 runs: 2 to 4 s each on 4 vCPUs, summing to 23 s.", "Our DFT code, r²SCAN single point, 2 runs (120 atoms, 1 k-point): 53 s and 6.4 min (spin-polarised, charged cell) on 4 vCPUs (Intel Xeon).", "Its runs, timed or not, include those on the perfect crystal, and any on an element, but not those behind its hull of competing phases."]}}